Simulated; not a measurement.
{"formula": "WMo", "space_group": "P4/nmm", "property": "Bader charges", "method": {"name": "r²SCAN, with Bader's analysis of the density", "program": "our DFT code", "known_error": "In our tests on over 100 crystals, our DFT code's and VASP's mean charges of an element differed by 0.01 e in the median, and by about 0.3 e at most, in perchlorates, where our DFT code's match a calculation with all the electrons."}, "notes": ["Sites are numbered by element in the order of the structure's list, and are given only where an element's atoms differ by 0.05 e or more.", "A Bader charge is not an oxidation state: in a salt it's usually smaller, and in an alloy it also counts how the atoms share the space.", "Our own script averages the atoms' charges, and gives any maximum of the density on a bond between two like atoms of a non-metal or metalloid to those atoms.", "Electrons between the atoms, as in an electride, count as an atom's unless the density has a maximum there.", "The values leave out spin–orbit coupling."], "structure": {"origin_choice": 2, "cell": {"a": 4.469, "c": 6.321}, "sites": [["W", "2a", 0.75, 0.25, 0], ["W", "2c", 0.25, 0.25, 0.2512], ["Mo", "2b", 0.75, 0.25, 0.5], ["Mo", "2c", 0.25, 0.25, 0.7499]], "relaxed_in": "r²SCAN", "starting_structure": "a calculated one from the Alexandria database"}, "values": {"mean_charges_e": {"W": -0.11, "Mo": 0.11}, "charges_of_unlike_sites_e": {"W1": -0.06, "W2": -0.16, "Mo1": 0.07, "Mo2": 0.15}, "mean_basin_volumes_Å3": {"W": 16.5, "Mo": 15.1}}, "ground_state": {"method": "r²SCAN", "program": "our DFT code", "energy_above_hull_meV_per_atom": 7, "magnetic_order": "none"}, "notes_on_the_results": {"notes": ["The remaining notes are on the crystal's structure and ground state.", "The crystal lies 7 meV per atom above another structure of this formula, one from OQMD in space group Pm-3m."]}, "run_times": {"this_property": ["Our DFT code, r²SCAN single point with Bader charges (8 atoms, 720 k-points): 36 s on 4 vCPUs (AMD EPYC)."]}}